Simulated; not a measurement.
{"formula": "PbI2", "space_group": "P6_3mc", "property": "phonon spectrum", "method": {"name": "harmonic phonons by finite displacements in r²SCAN+rVV10", "program": "The DFT code for the forces and phonopy 4.13 for the interpolation, with our own scripts for the force constants and sums", "known_error": "In our tests of r²SCAN on insulators without moments, the highest optical frequency at Γ, without any longitudinal shift, was typically 1.3% from the measured one (91 crystals) and the entropy at 298 K 1.2% (62), with nine in ten within about 6 and 4%, but one soft polar mode was 30% too low."}, "notes": ["The force constants are from frozen waves at 8 distinct wavevectors, on a superlattice that is at least 15 Å across.", "The LO–TO splitting is from Born charges and ε∞ found by perturbation theory with r²SCAN.", "The sums over the modes are given whether or not the crystal survives to each temperature, and leave out anharmonicity and thermal expansion.", "An instability between the calculated wavevectors could be missed, as could a weak one to a uniform strain.", "The Debye temperature is that of a Debye spectrum with the same mean frequency, and can lie far from the usual one, which rests on the sound waves.", "The dispersion's lines are in the reciprocal axes of the conventional cell, and run from Γ up to the wave that doubles the primitive cell. A point with * is interpolated, which is least sure for the lowest branches, and can make a real mode imaginary. At ζ = 0 the longitudinal modes have their shift for that direction.", "The vibrations are calculated without spin–orbit coupling, which can shift them with such heavy atoms.", "The remaining notes are on the crystal's structure and ground state.", "Without spin–orbit coupling, the gap in r²SCAN+rVV10 of a halide of Tl or Pb is typically about 10% too narrow.", "With spin–orbit coupling a gap in r²SCAN+rVV10 is usually too narrow, so it needn't be nearer the real one than the gap without."], "values": {"has_imaginary_modes": false, "highest_frequency_cm-1": 127, "optical_frequencies_at_gamma_cm-1": [15, 15, 29, 60, 60, 63, 63, 74, 74, 77, 77, 89, 96, 114, 127], "frequencies_at_zone_boundary_cm-1": {"A": [11, 11, 11, 11, 20, 20, 61, 61, 61, 61, 76, 76, 76, 76, 93, 93, 126, 126], "M": [26, 28, 28, 31, 46, 48, 58, 61, 62, 62, 73, 77, 82, 84, 89, 90, 107, 112], "L": [27, 27, 30, 30, 47, 47, 60, 60, 62, 62, 75, 75, 82, 82, 90, 90, 109, 109]}, "dispersion_cm-1": {"(ζ, 0, 0)": {"ζ = 0": [0, 0, 0, 15, 15, 29, 60, 63, 63, 74, 74, 77, 77, 89, 96, 112, 114, 127], "ζ = 1/8*": [10, 13, 20, 21, 24, 27, 61, 64, 74, 75, 76, 76, 79, 88, 94, 109, 112, 120], "ζ = 1/4*": [20, 22, 23, 26, 35, 39, 64, 65, 72, 72, 73, 75, 87, 89, 92, 102, 102, 115], "ζ = 3/8*": [20, 27, 28, 30, 42, 48, 61, 64, 65, 67, 72, 76, 84, 85, 90, 91, 105, 113], "ζ = 1/2": [26, 28, 28, 31, 46, 48, 58, 61, 62, 62, 73, 77, 82, 84, 89, 90, 107, 112]}, "(ζ, ζ, 0)": {"ζ = 0": [0, 0, 0, 15, 15, 29, 60, 63, 63, 74, 74, 77, 77, 89, 96, 112, 114, 127], "ζ = 1/6": [20, 22, 28, 30, 36, 40, 61, 63, 72, 73, 74, 76, 88, 88, 95, 98, 102, 109], "ζ = 1/4*": [20, 26, 39, 40, 42, 43, 58, 59, 71, 72, 77, 77, 86, 88, 89, 93, 98, 103], "ζ = 1/3": [24, 24, 43, 45, 45, 47, 58, 58, 73, 75, 75, 76, 85, 85, 92, 93, 93, 94], "ζ = 1/2": [26, 28, 28, 31, 46, 48, 58, 61, 62, 62, 73, 77, 82, 84, 89, 90, 107, 112]}, "(0, 0, ζ)": {"ζ = 0": [0, 0, 0, 15, 15, 29, 60, 60, 63, 63, 74, 74, 77, 77, 89, 96, 125, 127], "ζ = 1/8*": [3, 3, 5, 15, 15, 28, 60, 60, 63, 63, 75, 75, 77, 77, 90, 96, 125, 127], "ζ = 1/4*": [6, 6, 10, 14, 14, 26, 60, 60, 62, 62, 75, 75, 77, 77, 90, 95, 125, 127], "ζ = 3/8*": [9, 9, 13, 13, 15, 23, 60, 60, 62, 62, 75, 75, 76, 76, 92, 94, 126, 126], "ζ = 1/2": [11, 11, 11, 11, 20, 20, 61, 61, 61, 61, 76, 76, 76, 76, 93, 93, 126, 126]}}, "density_of_states": {"bin_width_cm-1": 10, "percent_of_modes": [0, 4, 13, 7, 8, 4, 12, 18, 15, 8, 7, 3, 0]}, "mean_frequency_cm-1": 65, "mean_frequency_by_element_cm-1": {"Pb": 58, "I": 69}, "debye_temperature_of_the_mean_frequency_K": 125, "widest_gap_cm-1": 9, "branch_groups": [{"branches": 6, "range_cm-1": [0, 49], "kinetic_energy_percent": {"I": 50, "Pb": 50}}, {"branches": 12, "range_cm-1": [58, 127], "kinetic_energy_percent": {"I": 75, "Pb": 25}}], "zero_point_energy_meV_per_atom": 12.1, "vibrational_free_energy_meV_per_atom": {"50 K": 9, "100 K": -4, "200 K": -45, "298 K": -99, "600 K": -308, "1000 K": -645}, "vibrational_entropy_J_per_K_mol_atoms": {"50 K": 16.2, "100 K": 30.8, "200 K": 47.3, "298 K": 57.1, "600 K": 74.5, "1000 K": 87.2}, "isochoric_heat_capacity_J_per_K_mol_atoms": {"50 K": 18.4, "100 K": 22.9, "200 K": 24.4, "298 K": 24.7, "600 K": 24.9, "1000 K": 24.9}, "isochoric_specific_heat_at_298_K_J_per_g_K": 0.161, "mean_on_site_force_constant_N_per_m": {"Pb": 53, "I": 40}, "rms_displacement_along_one_axis_at_298_K_Å": {"Pb": 0.174, "I": 0.175}, "rms_displacement_along_one_axis_at_0_K_Å": {"Pb": 0.045, "I": 0.05}, "rms_displacement_by_axis_at_298_K_Å": {"Pb": {"c": 0.204, "perpendicular to c": 0.158}, "I": {"c": 0.168, "perpendicular to c": 0.178}}}, "measured": ["Measured on PbI2 (CdI2 type, P-3m1): Debye temperature 99.4 K (298 K, from elastic constants, Hill average from single-crystal constants, Brillouin scattering).", "Measured on PbI2 (CdI2 type, P-3m1): Debye temperature 99.4 K (298 K, from elastic constants, Hill average of single-crystal elastic constants, Brillouin scattering).", "Measured on PbI2 (P-3m1): heat capacity 77.4 J/(mol K) (298.15 K, evaluated compilation).", "Measured on PbI2 (P-3m1): heat capacity 77.4 J/(mol K), or 25.8 J/(K·mol of atoms) (298 K).", "Measured on PbI2 (layered hexagonal, P-3m1): highest zone-centre phonon 94.1 cm⁻¹ (film, 300 K, Raman).", "Measured on PbI2 (P-3m1): highest zone-centre phonon 93.97 cm⁻¹ (film, Raman spectroscopy).", "Measured on PbI2 (P-3m1): standard entropy 175 J/(mol K) (298.15 K, evaluated compilation).", "Measured on PbI2 (trigonal, P-3m1): standard entropy 175 J/(mol K)."], "structure": {"cell": {"a": 4.559, "c": 14.138}, "sites": [["Pb", "2b", "1/3", "2/3", 0], ["I", "2a", 0, 0, 0.1331], ["I", "2b", "1/3", "2/3", 0.3669]], "relaxed_in": "r²SCAN+rVV10", "starting_structure": "a measured one from the Crystallography Open Database"}, "ground_state": {"method": "r²SCAN+rVV10", "program": "dft", "energy_above_hull_meV_per_atom": 0, "magnetic_order": "none"}, "notes_on_the_results": {"notes": ["The optical frequencies at Γ are without the shift of the longitudinal modes, which takes none above the highest.", "The zone's boundary is listed only where a wave doubles the cell. The softest mode there has 51% of its kinetic energy on I and 49% on Pb, and moves the atoms mostly perpendicular to c."]}, "run_times": {"this_property": ["r²SCAN+rVV10 single point, 7 runs (6 atoms, 72 k-points): 19 to 28 s each on 4 vCPUs (Intel Xeon), summing to 2.8 min.", "r²SCAN+rVV10 single point, 31 runs: from 9 s (12 atoms, 36 k-points) to 75 s (36 atoms, 12 k-points) on 16 vCPUs, summing to 15 min.", "r²SCAN DFPT permittivity and Born charges with their ground state (6 atoms, 72 k-points, further k-points of its own for the field's response): 35 s on 4 vCPUs (Intel Xeon).", "phonopy, phonon spectrum and thermal properties from given force constants (6 atoms): 2 s on 4 vCPUs (AMD EPYC).", "phonopy, phonon density of states from given force constants (6 atoms): 2 s on 4 vCPUs (AMD EPYC).", "phonopy, phonon dispersion from given force constants (6 atoms): 2 s on 4 vCPUs (AMD EPYC).", "Together these used 4.2 vCPU-hours."]}}